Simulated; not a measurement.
{"formula": "Ba5Pt2", "space_group": "C2/c", "property": "Bader charges", "method": {"name": "r²SCAN, with Bader's analysis of the density", "program": "our DFT code", "known_error": "In our tests on over 100 crystals, our DFT code's and VASP's mean charges of an element differed by 0.01 e in the median, and by about 0.3 e at most, in perchlorates, where our DFT code's match a calculation with all the electrons."}, "notes": ["Sites are numbered by element in the order of the structure's list, and are given only where an element's atoms differ by 0.05 e or more.", "A Bader charge is not an oxidation state: in a salt it's usually smaller, and in an alloy it also counts how the atoms share the space.", "Our own script averages the atoms' charges, and gives any maximum of the density on a bond between two like atoms of a non-metal or metalloid to those atoms.", "Electrons between the atoms, as in an electride, count as an atom's unless the density has a maximum there.", "The values leave out spin–orbit coupling."], "structure": {"cell": {"a": 18.593, "b": 7.506, "c": 8.313, "beta": 96.23}, "sites": [["Ba", "4e", 0, 0.0598, 0.25], ["Ba", "8f", 0.093, 0.413, 0.9072], ["Ba", "8f", 0.2106, 0.071, 0.3248], ["Pt", "8f", 0.1122, 0.21, 0.5842]], "relaxed_in": "r²SCAN", "starting_structure": "a calculated one from the Alexandria database"}, "values": {"mean_charges_e": {"Ba": 0.8, "Pt": -2.0}, "charges_of_unlike_sites_e": {"Ba1": 1.0, "Ba2": 0.75, "Ba3": 0.75}, "mean_basin_volumes_Å3": {"Ba": 39.4, "Pt": 45.7}}, "ground_state": {"method": "r²SCAN", "program": "our DFT code", "energy_above_hull_meV_per_atom": 63, "magnetic_order": "none"}, "run_times": {"this_property": ["Our DFT code, r²SCAN single point with Bader charges (14 atoms, 162 k-points): 19 s on 16 vCPUs (AMD EPYC)."]}}